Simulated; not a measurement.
{"formula": "Ca2MoN3", "space_group": "P-1", "property": "spin–orbit splittings at the band edges", "method": {"name": "r²SCAN with spin–orbit coupling", "program": "dft", "known_error": "In our tests on 11 semiconductors with no atom heavier than tellurium, r²SCAN's split-off energies were typically 5% under the measured ones (in Carrier and Wei, arXiv:cond-mat/0403409), while its gaps are usually too narrow, and its spin splittings have had only one test against measurement (Sakano et al., arXiv:1205.3005)."}, "notes": ["The bands, and so the gap, were made self-consistent with spin–orbit coupling, with no atom moved.", "The crystal has an inversion, which with time reversal keeps every level twofold, so no band's spins are split.", "Coordinates of k are in the reciprocal axes of the conventional cell.", "The remaining notes are on the crystal's structure and ground state.", "The gap in r²SCAN is typically 20 to 30% too narrow, by our tests."], "caution": "The crystal's structure or ground state is in some doubt; see the notes after the results.", "values": {"r²SCAN_gap_without_the_coupling_eV": 1.17, "r²SCAN_gap_with_the_coupling_eV": 1.17, "valence_top_at": "near k = (0, 0.52, 0.46)", "conduction_bottom_at": "near k = (0.09, −0.29, 0.21)", "valence_spin_splitting_meV": 0, "valence_spin_splitting_coefficient_α_eV_Å": 0, "conduction_spin_splitting_meV": 0, "conduction_spin_splitting_coefficient_α_eV_Å": 0}, "structure": {"cell": {"a": 5.768, "b": 5.921, "c": 6.493, "alpha": 72.14, "beta": 67.89, "gamma": 63.08}, "sites": [["Ca", "2i", 0.0857, 0.1948, 0.1894], ["Ca", "2i", 0.3467, 0.5578, 0.2895], ["Mo", "2i", 0.3452, 0.0625, 0.6983], ["N", "2i", 0.0759, 0.3751, 0.7604], ["N", "2i", 0.3121, 0.8823, 0.4941], ["N", "2i", 0.4267, 0.8179, 0.9359]], "relaxed_in": "r²SCAN", "starting_structure": "a guess, made by putting other elements into another crystal's structure, and relaxing or resizing it with learned potentials"}, "ground_state": {"method": "r²SCAN", "program": "dft", "energy_above_hull_meV_per_atom": 68, "magnetic_order": "none"}, "notes_on_the_results": {"notes": ["Without the coupling, neither edge is a threefold level that lies clear of the other bands, so no split-off energy is given.", "The remaining notes are on the crystal's structure and ground state.", "Learned potentials relaxed some other structures of this formula and put them higher, and DFT didn't calculate them, so one may still be lower."]}, "run_times": {"this_property": ["r²SCAN+SOC single point with band energies (12 atoms, 60 k-points, with a search for the band edges over many further k-points): 18 s on 16 vCPUs (AMD EPYC)."]}}